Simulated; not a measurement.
{"formula": "Tl2Ru2O7", "space_group": "Fd-3m", "property": "band gap", "method": {"name": "HSE06, without phonons or spin–orbit coupling", "program": "dft", "known_error": "In our one test on a magnet of a 4d or 5d metal HSE06's gap was about 2 eV wider than the measured one, and in 44 magnetic insulators of 3d metals it missed by 0.7 eV on average."}, "notes": ["HSE06's band edges were sought on its k-mesh, at points where the ground state's bands lie at or near their edges, and where its own levels pointed to a narrower gap. So a place that symmetry doesn't fix is usually taken from those bands, and is only rough.", "Spin–orbit coupling, which is left out, may change this gap.", "Coordinates of k are in the reciprocal axes of the conventional cell.", "The remaining notes are on the crystal's structure and ground state.", "The magnetic orders were compared without spin–orbit coupling, which is strong on Ru, and can change which is lowest.", "r²SCAN can choose the wrong magnetic order, or give one to a crystal that really has none."], "caution": "Some of these results are doubtful; see the notes after them.", "values": {"band_gap_eV": 1.1, "gap_type": "indirect", "valence_top_at": "near k = (0.9, 0.41, 0)", "conduction_bottom_at": "near k = (0.77, 0, 0)", "least_direct_gap_eV": 1.13, "least_direct_gap_at": "X", "band_gap_with_spin_orbit_eV": null}, "structure": {"origin_choice": 2, "cell": {"a": 10.217}, "sites": [["Tl", "16c", 0, 0, 0], ["Ru", "16d", 0.5, 0.5, 0.5], ["O", "8a", 0.125, 0.125, 0.125], ["O", "48f", 0.4244, 0.125, 0.125]], "relaxed_in": "r²SCAN", "starting_structure": "a calculated one from the Materials Project"}, "ground_state": {"method": "r²SCAN", "program": "dft", "energy_above_hull_meV_per_atom": 0, "band_gap_eV": 0.07, "band_gap_with_spin_orbit_eV": 0.07, "magnetic_order": "antiferromagnetic", "kind_of_order_is_decided_in_this_method": false}, "notes_on_the_results": {"notes": ["HSE06 can hold up moments and open a false gap in a compound of a 4d or 5d metal that is really a metal, as many ruthenates and molybdates are.", "HSE06 with spin–orbit coupling isn't set up here for magnets. The change that the coupling makes in r²SCAN would leave a gap of 1.09 eV, but what it does to this partly filled shell there needn't hold in HSE06.", "The remaining notes are on the crystal's structure and ground state.", "The magnetic order is undecided, since the states that were compared may fill their orbitals differently.", "In its magnetic order, a distortion shifts atoms by up to 0.03 Å, which is averaged out in the structure that is given."]}, "run_times": {"this_property": ["HSE06 single point with band energies (22 atoms, 3×3×3 k-mesh, bands at 10 k-points, spin-polarised): 63 s on 16 vCPUs (AMD EPYC)."]}}